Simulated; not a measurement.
{"formula": "Ta8B11", "space_group": "Imm2", "property": "orbital make-up of the electronic states", "method": {"name": "r²SCAN, with Löwdin's projections of the states", "program": "our DFT code", "known_error": "In our tests on 61 crystals, our DFT code and VASP agreed within 0.05 eV on a centre and 1 point on a share nine times in ten, but another choice of orbitals often changes a share by 10 to 60% of itself, and typically moves a centre by 0.1 eV, or by 0.3 for an early metal's d and 0.7 for a metal's p."}, "notes": ["Our DFT code projects the states on free atoms' orbitals, made orthogonal by Löwdin's method, and our own script averages over energy, so counts and shares are approximate.", "A shell's centre is the mean energy of the middle 80% of its filled states, over all its element's atoms, and its marks are the means around their 10% and 90% points. Its count includes its share of the bonds, so a formally empty shell has one too.", "Energies are from the Fermi level, and states are counted down to −17 eV. A shell may have gaps between its marks, so its centre is a mean and needn't be a level. Weight in a distant band can pull a mark far out, and the centre too.", "Densities of states are of both spins, and are converged to about 5%, except beside narrow peaks and in dips. Those at the Fermi level are averaged over about 0.1 eV, so beside a steep edge they take in its tail.", "The rest of the states lies in shells that aren't named, such as most elements' outer s, or in no orbital, as between the atoms. Most metals' empty p shells aren't projected on, so their neighbours' counts and shares take in part of that weight.", "These states are calculated without spin–orbit coupling, which would split Ta 5d."], "structure": {"cell": {"a": 3.257, "b": 6.245, "c": 19.359}, "sites": [["Ta", "2a", 0, 0, 0], ["Ta", "2a", 0, 0, 0.2704], ["Ta", "2b", 0, 0.5, 0.0003], ["Ta", "2b", 0, 0.5, 0.2729], ["Ta", "4d", 0, 0.2456, 0.1355], ["Ta", "4d", 0, 0.2489, 0.4064], ["B", "2a", 0, 0, 0.5898], ["B", "2a", 0, 0, 0.6816], ["B", "2a", 0, 0, 0.8692], ["B", "2b", 0, 0.5, 0.5884], ["B", "2b", 0, 0.5, 0.8666], ["B", "4d", 0, 0.25, 0.7264], ["B", "4d", 0, 0.2497, 0.8178], ["B", "4d", 0, 0.2521, 0.5392]], "relaxed_in": "r²SCAN", "starting_structure": "a calculated one from the Open Quantum Materials Database"}, "values": {"filled_shells": {"Ta 5d": {"electrons_per_atom": 3.9, "centre_eV": -3.92, "lower_mark_eV": -8.7, "upper_mark_eV": -1.1}, "B 2p": {"electrons_per_atom": 2.5, "centre_eV": -5.51, "lower_mark_eV": -10.1, "upper_mark_eV": -2.5}}, "states_at_the_fermi_level_per_eV_per_atom": 0.23, "mean_states_per_eV_per_atom_in_ranges_from_the_fermi_level": {"−1.5 to 0 eV": 0.2, "−0.3 to 0 eV": 0.19, "0 to 0.3 eV": 0.24, "0 to 1.5 eV": 0.27}, "shares_at_the_fermi_level_percent": {"Ta 5d": 80, "B 2p": 17, "the rest": 3}, "states_at_the_fermi_level_per_eV_per_atom_of_its_element": {"Ta 5d": 0.43, "B 2p": 0.066}}, "ground_state": {"method": "r²SCAN", "program": "our DFT code", "energy_above_hull_meV_per_atom": 18, "magnetic_order": "none"}, "notes_on_the_results": {"notes": ["Within 1.5 eV of the Fermi level the density of states, per eV and atom and averaged over about 0.1 eV, is highest (0.31) at the upper end of that range. Within 1.5 eV of the Fermi level it is lowest (0.11) at −0.50 eV."]}, "run_times": {"this_property": ["Our DFT code, r²SCAN single point with density of states (19 atoms, 11×11×11 k-mesh, 20×20×20 k-mesh for the density of states): 3.5 min on 16 vCPUs (AMD EPYC)."]}}